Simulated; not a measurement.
{"formula": "Y2MgZrO6", "space_group": "P2_1/c", "property": "dielectric response", "method": {"name": "r²SCAN perturbation theory, at 0 K", "program": "dft", "known_error": "In our tests against measurements, in r²SCAN, electronic permittivities under 5, in transition metals' compounds, were typically 10% off (4 crystals), and static ones from 20 to 40 were 16% off (20, mostly measured at room temperature)."}, "notes": ["The indices and the reflectance, at normal incidence, hold well below the gap and above the vibrations, and the polarisability is by Clausius and Mossotti's relation. A single permittivity is a mean over directions, and the single index and the reflectance follow from the mean electronic permittivity. The principal indices are listed lowest first, and the birefringence is their spread.", "Tensors have x along a and y in the plane of a and b, and a Born tensor is that of the atom at its site's listed position, with a row for each direction of the field. An element's sites are numbered in the structure's order.", "The listed frequencies are harmonic, at Γ and transverse, with each degenerate set given once. Stability away from Γ wasn't calculated.", "The remaining notes are on the crystal's structure and ground state.", "The gap in r²SCAN is typically 20 to 30% too narrow, by our tests."], "values": {"static_permittivity": 22.8, "electronic_permittivity": 4.09, "ionic_permittivity": 18.7, "refractive_index": 2.02, "principal_refractive_indices": [1.99, 2.031, 2.049], "birefringence": 0.059, "reflectance_below_the_gap": 0.115, "electronic_polarisability_Å3_per_formula_unit": 14.8, "static_permittivity_tensor": [[21.2, 0, -0.9], [0, 18.9, 0], [-0.9, 0, 28.2]], "electronic_permittivity_tensor": [[4.17, 0, 0.07], [0, 4.12, 0], [0.07, 0, 3.98]], "born_charges_e": [{"site": "Y", "mean": 3.78, "tensor": [[3.97, 0.2, 0.19], [0.09, 3.95, -0.02], [-0.11, 0.28, 3.43]]}, {"site": "Mg", "mean": 2.28, "tensor": [[2.22, 0.14, -0.14], [-0.01, 2.35, 0.05], [0.1, 0.11, 2.27]]}, {"site": "Zr", "mean": 4.94, "tensor": [[5.03, 0.08, -0.03], [0.41, 4.85, -0.16], [0.47, 0.04, 4.94]]}, {"site": "O1", "mean": -2.43, "tensor": [[-2.76, 0.2, -0.23], [0.21, -2.35, 0.13], [-0.28, 0.03, -2.18]]}, {"site": "O2", "mean": -2.47, "tensor": [[-2.23, -0.22, -0.29], [-0.26, -3.02, -0.55], [-0.29, -0.51, -2.15]]}, {"site": "O3", "mean": -2.5, "tensor": [[-2.6, 0.41, 0.41], [0.42, -2.18, 0.27], [0.39, 0.25, -2.71]]}], "infrared_active_frequencies_cm-1": [90, 121, 122, 133, 176, 190, 200, 202, 213, 235, 265, 270, 283, 286, 288, 310, 341, 348, 353, 378, 378, 387, 388, 418, 423, 457, 492, 508, 511, 518, 540, 567, 584], "permittivity_that_each_adds": [0.23, 1.73, 0.06, 3.87, 0.02, 1.57, 1.26, 0.43, 1.34, 0.09, 0.05, 0.59, 0.53, 0.97, 1.69, 0.4, 0.24, 0.12, 0.39, 0.14, 0.34, 0.13, 0.75, 0.73, 0.46, 0.02, 0.17, 0.02, 0.0, 0.13, 0.05, 0.14, 0.02], "other_optical_frequencies_cm-1": [133, 136, 148, 157, 159, 213, 239, 269, 301, 312, 322, 326, 398, 424, 432, 450, 459, 496, 501, 521, 554, 599, 679, 684], "highest_polar_longitudinal_frequency_cm-1": 695}, "structure": {"cell": {"a": 5.408, "b": 5.687, "c": 9.517, "beta": 123.51}, "sites": [["Y", "4e", 0.2239, 0.0629, 0.7464], ["Mg", "2a", 0, 0, 0], ["Zr", "2d", 0.5, 0, 0.5], ["O", "4e", 0.1273, 0.1948, 0.4361], ["O", "4e", 0.2343, 0.6977, 0.4281], ["O", "4e", 0.3825, 0.0566, 0.252]], "relaxed_in": "r²SCAN", "starting_structure": "a guess, made by putting other elements into a known structure and scaling its cell"}, "ground_state": {"method": "r²SCAN", "program": "dft", "energy_above_hull_meV_per_atom": 51, "magnetic_order": "none"}, "notes_on_the_results": {"notes": ["Of the 18.7 that the ions add to the mean permittivity, 3.87 comes from the vibration at 133 cm⁻¹ (kinetic energy 49% Y and 44% O), 1.73 from that at 121 cm⁻¹ (44% Zr, 29% Y and 27% O) and 1.69 from that at 288 cm⁻¹ (40% Zr, 39% O and 16% Mg). The lowest vibration that adds 0.1 or more is at 90 cm⁻¹ (43% Y, 28% O and 28% Zr), and adds 0.23. The polar vibrations' mean frequency, weighted by what each adds and taken over inverse squares, is 182 cm⁻¹.", "The lowest optical vibration's kinetic energy is 43% Y, 28% O and 28% Zr, and the highest one's 99% O.", "The structure's symmetry forbids piezoelectricity."]}, "run_times": {"this_property": ["r²SCAN DFPT Γ-point phonons, permittivity and Born charges with their ground state (20 atoms, 36 k-points, further k-points of its own for the field's response): 60 s on 16 vCPUs (Intel Xeon)."]}}